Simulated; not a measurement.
{"step": "SiHN(CH3)2* → N(CH3)2* + SiH*", "face": "NiSi(010)", "about": "Part of a network of reactions for the thermal atomic layer deposition of NiSi on itself. The slab was cut from the crystal at rev-vdW-DF2's lattice (a = 5.156, b = 3.364, c = 5.600 Å), and is 6.7 Å thick, with its lowest 40% of atoms held and Ni and Si outermost. In rev-vdW-DF2 its surface energy is 16% above that of the lowest face that was tried, (111), at chemical potentials midway between those of the film's equilibria with its two neighbouring solids. In rev-vdW-DF2's tests of this slab with Cl, CO and an adatom, a finer k-mesh than the energies' moved an energy of adsorption by up to 0.01 eV (0.9%), a wider cell (where the site was the same) by 0.05 eV (3.9%), and more held layers by 0.03 eV (2.3%), where the percentages are of those energies' mean size. Large adsorbates in the wide cell also shift the top atoms sideways, by up to 0.5 Å, which those tests don't cover. ", "method": "Plane-wave PAW DFT in our DFT code. rev-vdW-DF2 made the structures and vibrations, from starts that learned potentials proposed, and r²SCAN+rVV10, optB88-vdW and RPBE are single points on those structures. optB88-vdW is close kin to rev-vdW-DF2, so their agreement shows little, and RPBE has no dispersion, so it binds large fragments too weakly. A star marks what is adsorbed. Each fragment is alone in its cell on a clean face, where a film that grows is crowded and rough. Energies are electronic, with no zero-point energy unless they say so. The slab is Ni40Si40, with its lowest 32 atoms held, in a cell of 1.16 nm² by 22.5 Å, with a dipole correction. Its k-mesh is 2×2 shifted for structures and 3×3 shifted for energies, which are extrapolated from a Gaussian smearing of 0.2 eV. Each energy had a search for lower electronic states. rev-vdW-DF2's also tested for a magnet, and the other methods have spin only where it found one. Wavenumbers are with the slab held still, so by the reduced mass the stretch of a bond to one of its atoms is too low, by up to about half where that atom is much the lighter. Reactants and products are each at their lowest found, and apart, from runs that aren't among those timed here. Atoms count as bonded within 1.22 times the sum of their covalent radii plus 0.1 Å, and hollows of different stacking aren't told apart.", "search": "The learned potential PET-MAD began 18 scans and 40 guesses with the bonds half made, and refined the lowest, which it also tried at 24 other places. Another learned potential climbed from 32 copies of the lowest tops. DFT tried 3 of the lowest paths, and a lower one may exist. Moves between sites and conformers are taken to be faster than the step. One calculator jumped between all these structures, which is the likely cause of any warning on its trajectory's energy.", "known_errors": ["Against 15 barriers of small molecules on Ru, Rh, Ir and NiAl, derived from measurements (three are those of functionals that match molecular beams, one of them RPBE), the mean absolute error was 0.41 eV (46% of the mean size) in rev-vdW-DF2, 0.50 (55%) in r²SCAN+rVV10, 0.35 (39%) in optB88-vdW and 0.16 (18%) in RPBE. On average rev-vdW-DF2 put the 7 from the gas 0.56 eV (77%) too low, the 5 splittings on the surface 0.29 eV (31%) too low and the 3 recombinations 0.28 eV (22%) too high. In rev-vdW-DF2, 29 differences between them of over 0.2 eV (0.87 on average) were 58% off, and 86% had the right sign. So rev-vdW-DF2 missed our pass mark (0.2 eV and 25%, with differences under 50% off and 85% right in sign). RPBE met it. Trends between faces are barely tested. No measured case had a halogen, a precursor or a large ligand, or was on Mo or a silicide.", "A random 162 steps were searched again on PET-MAD alone, about three times as hard and from another seed. In rev-vdW-DF2 its top was over 0.1 eV lower (about 14% of a typical barrier) in 24, and that much higher in 11. Only 10 of the lower ones were converged saddles that lead to the products, and those were at most 0.5 eV lower.", "As a test of the program alone, VASP made r²SCAN+rVV10 single points on the same structures for 1099 steps of smaller fragments without spin. Its barriers differed from our DFT code's by a mean 0.004 eV (0.6% of their mean size), and by at most 0.03."], "outcome": "The top is a saddle that was converged on DFT's forces, with a negative curvature along its mode. DFT relaxations from its two sides gave the structures before and after it. Those could stop at 0.05 eV/Å, so either may be a shelf and no true minimum.", "top_above_the_reactants_eV": {"rev-vdW-DF2": 0.31, "r²SCAN+rVV10": 0.35, "optB88-vdW": 0.31, "RPBE": 0.22, "range": "0.13 eV, 44% of their mean size (0.04 eV without RPBE)"}, "reaction_energy_eV": {"rev-vdW-DF2": 0.15, "r²SCAN+rVV10": 0.18, "optB88-vdW": 0.17, "RPBE": 0.16, "range": "0.03 eV, 18% of their mean size (0.03 eV without RPBE)", "signs": "agree"}, "rates": {"about": "By transition-state theory, at kT/h over the highest in free energy of the top and the two sides, with no tunnelling, diffusion or count of equivalent paths. Where two fragments meet, a constant is per site, and is to be multiplied by both coverages. The adsorbate's atoms vibrate harmonically on a rigid slab, with imaginary modes and those under 50 cm⁻¹ raised to that, which understates the entropy of what is loosely bound.", "°C": [200, 300, 400], "forward": {"rev-vdW-DF2_zero_point_change_to_the_top_eV": -0.05, "rev-vdW-DF2_prefactor_over_the_top_at_300_°C_per_s": "1.7e+13", "log10_rate_constant_per_s": {"rev-vdW-DF2": [10.5, 11.0, 11.4], "r²SCAN+rVV10": [10.0, 10.6, 11.1], "optB88-vdW": [10.4, 11.0, 11.4], "RPBE": [11.4, 11.7, 12.0], "range": [1.4, 1.1, 0.9], "range_without_RPBE": [0.5, 0.4, 0.3]}}, "backward": {"rev-vdW-DF2_zero_point_change_to_the_top_eV": 0.0, "rev-vdW-DF2_prefactor_over_the_top_at_300_°C_per_s": "9.6e+12", "log10_rate_constant_per_s": {"rev-vdW-DF2": [11.4, 11.7, 11.9], "r²SCAN+rVV10": [11.2, 11.5, 11.8], "optB88-vdW": [11.5, 11.8, 12.0], "RPBE": [12.3, 12.5, 12.6], "range": [1.1, 1.0, 0.8], "range_without_RPBE": [0.3, 0.3, 0.2]}}}, "in_rev-vdW-DF2": {"apart": {"SiHN(CH3)2*": "N to 1 Si; Si to 1 Ni and 2 Si", "N(CH3)2*": "N to 2 Si", "SiH*": "Si to 2 Ni and 2 Si"}, "along_the_path": {"before": {"eV_against_the_top_on_the_structures_mesh": -0.32, "parting_N5–Si10_Å": 1.94, "bonded": "N to 1 Si; Si to 1 Ni and 2 Si"}, "top": {"eV_against_the_top_on_the_structures_mesh": 0.0, "parting_N5–Si10_Å": 2.67, "bonded": "N to 1 Si; Si to 2 Ni and 3 Si"}, "after": {"eV_against_the_top_on_the_structures_mesh": -0.05, "parting_N5–Si10_Å": 3.32, "bonded": "N to 1 Si; Si to 2 Ni and 2 Si"}}, "at_the_top": {"bonds_to_the_slab_Å": {"N5–Si(s)": [1.79], "Si10–Ni(s)": [2.25, 2.83], "Si10–Si(s)": [2.36, 2.67, 2.89]}, "own_bonds_Å": {"C1–N5": 1.46, "N5–C6": 1.47, "Si10–H11": 1.51}, "bader_charge_e": -0.42, "bader_charges_e": {"C1": 0.33, "N5": -1.4, "C6": 0.31, "Si10": 0.9}, "work_function_eV": {"clean": 5.01, "with_it": 4.42}, "d_band_centre_of_the_bonded_atoms_when_clean_eV": -1.77, "largest_move_of_a_slab_atom_Å": 0.18, "wavenumbers_cm-1": "124i 91 103 128 194 224 269 281 292 297 314 509 546 609 923 1028 1066 1113 1130 1222 1377 1402 1403 1423 1429 1447 2049 2859 2898 2920 2939 2955 2996", "structure_Å": "C1 0.00 0.00 2.43; H2 0.14 -1.05 2.76; H3 0.15 0.66 3.30; H4 0.78 0.25 1.69; N5 -1.33 0.22 1.87; C6 -2.37 -0.10 2.85; H7 -2.35 -1.18 3.11; H8 -3.36 0.15 2.46; H9 -2.20 0.48 3.77; Si10 -1.78 2.79 1.25; H11 -1.90 2.84 2.75; Si(s) -1.83 0.12 0.16; Si(s) 0.27 2.83 0.08; Si(s) -1.66 5.18 0.09; Ni(s) -3.81 4.31 -0.02; Ni(s) -3.27 1.85 -0.15"}}, "run_times": ["a search for a fragment's poses with the learned potential PET-MAD (91 atoms): 393 s on 16 vCPUs (AMD EPYC).", "a search for a step's saddles with the learned potential PET-MAD (91 atoms): 348 s on 16 vCPUs (AMD EPYC).", "rev-vdW-DF2 search for a saddle and its ends in our DFT code, with the learned potential PET-MAD choosing the steps, 2 runs (91 atoms): 258 to 443 s each on 16 vCPUs (AMD EPYC).", "rev-vdW-DF2 relaxation of a slab in our DFT code (80 atoms): 40 s on 16 vCPUs (Intel Xeon).", "rev-vdW-DF2 single point on a slab in our DFT code, with a search for lower electronic states, 3 runs (80 to 91 atoms): 25 to 299 s each on 16 vCPUs (AMD EPYC, Intel Xeon).", "r²SCAN+rVV10 single point on a slab in our DFT code, with a search for lower electronic states, 2 runs (80 to 91 atoms): 204 to 243 s each on 16 vCPUs (Intel Xeon).", "optB88-vdW single point on a slab in our DFT code, with a search for lower electronic states, 2 runs (80 to 91 atoms): 48 to 172 s each on 16 vCPUs (Intel Xeon).", "RPBE single point on a slab in our DFT code, with a search for lower electronic states, 2 runs (80 to 91 atoms): 28 to 54 s each on 16 vCPUs (AMD EPYC).", "searches for saddles and their ends with a learned potential, and not DFT (91 atoms): 17 s on one shared H100.", "rev-vdW-DF2 force constants of an adsorbate by finite differences in our DFT code, 2 runs (91 atoms): 735 to 782 s each on 16 vCPUs (AMD EPYC, Intel Xeon)."]}